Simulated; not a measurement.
{"formula": "RbScPb", "space_group": "P4/nmm", "property": "effective masses", "method": {"name": "r²SCAN without spin–orbit coupling or phonons, as the bare bands' conductivity masses, averaged over each edge's carriers at 300 K", "program": "The DFT code and BoltzTraP2 26.3.1", "known_error": "Without spin–orbit coupling, masses in compounds of Tl, Pb, Bi, Po or At can be far off, and in our tests on two lead chalcogenides were about four times the measured ones or more."}, "notes": ["A carrier's mass is the harmonic mean over directions.", "The distance to the next band is the least at one k-point, among the states within 0.1 eV of the edge.", "Spin–orbit coupling on its heavy atoms can change the masses markedly.", "Values are capped at 50 mₑ. A heavier mass is only rough, and the interpolation's noise can make it far too light.", "Coordinates of k are in the reciprocal axes of the conventional cell.", "The remaining notes are on the crystal's structure and ground state.", "Without spin–orbit coupling, the gap in r²SCAN of a compound of Pb, Bi or Po can be far wider than the real one, as it is in PbTe and Bi₂Te₃.", "With spin–orbit coupling a gap in r²SCAN is usually too narrow, so it needn't be nearer the real one than the gap without."], "caution": "Some of these results are doubtful; see the notes after them.", "structure": {"origin_choice": 2, "cell": {"a": 5.213, "c": 8.353}, "sites": [["Rb", "2c", 0.25, 0.25, 0.3645], ["Sc", "2a", 0.75, 0.25, 0], ["Pb", "2c", 0.25, 0.25, 0.8308]], "relaxed_in": "r²SCAN", "starting_structure": "a calculated one from the Alexandria database"}, "values": {"electron_mass_mₑ": 2.9, "electron_masses_by_direction_mₑ": {"in the ab plane": 1.9, "along c": "over 50"}, "electron_density_of_states_mass_mₑ": 4.5, "effective_density_of_conduction_states_at_300_K_per_cm3": 2.4e+20, "conduction_bottom_at": "Γ", "distance_to_the_next_conduction_band_eV": 0.42, "hole_mass_mₑ": 2.3, "hole_masses_by_direction_mₑ": {"in the ab plane": 2.1, "along c": 2.8}, "hole_density_of_states_mass_mₑ": 5.7, "effective_density_of_valence_states_at_300_K_per_cm3": 3.4e+20, "valence_top_at": "near k = (0.37, 0.37, 0)", "distance_to_the_next_valence_band_eV": 0.0}, "ground_state": {"method": "r²SCAN", "program": "dft", "energy_above_hull_meV_per_atom": 15, "magnetic_order": "none"}, "notes_on_the_results": {"notes": ["Electrons, whose edge lies at Γ: 1.94 mₑ in the ab plane and 52 along c, with a harmonic mean of 2.85. Their density-of-states mass, with all bands and valleys, is 4.48 mₑ. At the edge's own wavevector, the next band lies 0.66 eV higher. Among the states within 0.1 eV of the edge, that vertical distance falls to about 0.42 eV.", "HSE06 puts the conduction bottom near k = (0.37, 0.37, 0), so the electrons' masses may differ from these."]}, "run_times": {"this_property": ["r²SCAN single point with band energies, 2 runs (6 atoms, 100 k-points): 7 s (bands at 2 k-points) and 11 s (bands at 32 k-points) on 4 vCPUs (Intel Xeon).", "r²SCAN single point with band energies, 5 runs (6 atoms, 100 k-points): from 7 s (bands at 183 k-points) to 12 s (bands at 320 k-points) on 16 vCPUs, summing to 42 s.", "BoltzTraP2, band interpolation and Boltzmann transport (6 atoms, 6 bands, 643 irreducible k-points): 13 s on 4 vCPUs (AMD EPYC).", "Together these used 13 vCPU-minutes."]}}